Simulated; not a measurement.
{"property": "adsorption energy", "adsorbate": "GaMe3", "adsorbate_name": "trimethylgallium", "adsorbate_formula": "C3H9Ga", "surface": "bare rutile SnO₂(110)", "series": ["Adsorption of the compounds MMe3 on bare rutile SnO₂(110), changing the central atom M", "Adsorption of GaMe3 on bare oxides, changing the oxide", "Adsorption of GaMe3 on the bare (110) faces of rutile oxides, changing the metal", "Adsorption of GaMe3 on rutile SnO₂(110), changing how the surface is ended"], "definition": "The energy of the slab with one adsorbate, less those of the relaxed clean slab and the free adsorbate, so that a negative one means binding. It has no zero-point, thermal or spin–orbit term.", "method": "Plane-wave PAW DFT, with a dipole correction and Gaussian smearing of 0.01 eV, extrapolated to none. r²SCAN+rVV10 relaxed the slabs at a cutoff of 570 eV with the Γ point. rev-vdW-DF2, RPBE-D3, HSE06-D3 and ωB97M-V are self-consistent single points on those structures, at 510 eV (570 for ωB97M-V). D3 is the dftd3 library's, with zero damping for RPBE and Becke–Johnson damping for HSE06. The free adsorbate is in a box, at Γ, relaxed from a conformer that the learned potential OrbMol chose. The DFT code's cutoffs are the middle of a smooth edge, and its single points have its search for lower electronic states. The slab's runs have no spin, and that with the adsorbate was tested for a magnetic state.", "slab": "The slab was cut from the bulk crystal, with 4 trilayers, of which the lowest 2 are held. Its back is bare and relaxed. Its cell has 96 O and 48 Sn, and one adsorbate on one side, which is 0.78 per nm².", "search": "The learned potential PET-MAD with D3 and another learned potential proposed poses from 240 starts and 48 further moves. DFT took a few steps in 20 trials, and went on to relax 13. The search was for the whole molecule, and didn't look for its reactions, whose products may lie much lower. Starts were put in contact, so a barrier may lie between the gas and a structure here.", "known_errors": "Against 25 measured energies of small molecules on bare MgO, TiO₂ and ZnO, r²SCAN+rVV10 passed our check. It missed them by 0.12 eV on average (20% of their mean), always binding too strongly, and changes between like cases by 0.08 eV (23%). The other methods' errors in the energies were 9% in rev-vdW-DF2, 17% in RPBE-D3, 24% in HSE06-D3 and 19% in ωB97M-V. None of those adsorbates had Ga, so this case counts as unchecked. In 76 adsorptions of molecules on silicon and, less often, its oxide and nitride, mostly weak ones, the mean differences from our values corrected to CCSD(T) were 8% (0.05 eV) for r²SCAN+rVV10, 10% for rev-vdW-DF2, 12% for ωB97M-V, 15% for RPBE-D3 and 17% for HSE06-D3. In 70 random cases, two searches that were at least as thorough as this one differed by over 0.05 eV in five (by up to 1.2 eV, or about 50%), and in a sixth only one of them found a minimum with the molecule whole. So a lower structure is missed in a few per cent or more. In 25 cases, 1.3 to 2 times the area moved the energy by 0.02 eV on average (1%), and 0.19 at most. In 27 cases on nine crystalline faces, a slab half as thick again moved it by 0.01 eV on average (1%) and 0.08 at most, but on rutile TiO₂(110) the thickness moved it by up to 0.3 eV (12%).", "notes": ["Binding on this face changes with the number of layers. On the bare slab, split water is bound about 0.1 eV (6%) more weakly than with five or six."], "doubts": ["Some of these results are doubtful; see the notes after them."], "adsorption_energy_eV": {"r²SCAN+rVV10": -1.25, "rev-vdW-DF2": -0.95, "RPBE-D3": -0.86, "HSE06-D3": -1.3, "ωB97M-V": -1.28}, "agreement": "The 5 functionals agree on the sign. They span 0.44 eV, or 35% of r²SCAN+rVV10's value.", "lower_product_from_another_start": {"about": "So in r²SCAN+rVV10 the whole adsorbate is at best metastable. The barrier to this wasn't calculated and may be high, and other products may lie lower.", "mesh": "This state may have a partly filled band, so it and the clean slab also had single points with a Γ-centred 3×3 mesh. Those raise its energy in r²SCAN+rVV10 by 0.90 eV (22% of the first value), and give the values here. A rise from filling a band belongs to this coverage, and would be smaller for a more dilute adsorbate.", "binding": "It is split into C2H6Ga (bonded to the surface's O) and CH3 (bonded to the surface's O). Within the adsorbate 1 Ga–C bond opened.", "energy_from_the_same_zero_eV": {"r²SCAN+rVV10": -3.1, "rev-vdW-DF2": -3.42, "RPBE-D3": -3.02, "HSE06-D3": null, "ωB97M-V": null}, "why_null": {"HSE06-D3": "It was run only on the first mesh, which is too coarse for this state.", "ωB97M-V": "This state may have a partly filled band, which a hybrid with full exchange at long range doesn't suit."}, "the_same_on_the_first_mesh_which_is_too_coarse_eV": {"r²SCAN+rVV10": -3.99, "rev-vdW-DF2": -4.31, "RPBE-D3": -3.91, "HSE06-D3": -3.93, "ωB97M-V": null}}, "log10_of_the_desorption_rate_per_s": {"about": "Only an estimate, which takes the binding energy for the barrier. Its prefactor of 1e16 per second is assumed, and could be off by two or three powers of ten. Each 0.1 eV of error in the energy is about another, and r²SCAN+rVV10 mostly binds too strongly, so the true rate is probably higher, and may lie outside the range. A reaction may come first.", "150 °C": {"r²SCAN+rVV10": 1, "range_over_the_functionals": [1, 6]}, "300 °C": {"r²SCAN+rVV10": 5, "range_over_the_functionals": [5, 8]}}, "in_r²SCAN+rVV10": {"geometry": {"about": "A bond here is a distance within 0.4 Å of the sum of two covalent radii, or 0.3 Å with H, and a partial one within about 0.7 Å.", "binding": "Its C is near enough to the surface's Sn for a long or partial bond.", "bonds_to_the_surface": {"adsorbate C (which had bonds to 1 Ga and 3 H) to surface Sn (which had bonds to 5 O)": {"ang": [2.77], "bond_index_ICOBI": [0.14]}}, "height_of_its_lowest_C_over_the_outermost_O_ang": 1.26, "its_most_changed_bonds_free_and_adsorbed_ang": {"Ga–C": [[1.96, 1.94], [1.96, 1.978], [1.96, 1.974]], "C–H": [[1.09, 1.102], [1.092, 1.102], [1.093, 1.102], [1.094, 1.102]]}, "largest_move_in_the_slab_but_for_H_ang": {"O": 0.08}, "shortest_distance_to_its_periodic_images_ang": 8.04}, "parts_of_the_energy_eV": {"straining_the_slab": 0.14, "straining_the_adsorbate": 0.28, "joining_the_two_in_those_shapes": -1.67}, "rVV10's_term_within_the_whole_eV": -0.41, "bader_charges_e": {"net_on_the_adsorbate's_atoms": 0.2, "at_its_closest_bonds_before_and_after": {"adsorbate C (which had bonds to 1 Ga and 3 H)": [-0.41, -0.51], "surface Sn (which had bonds to 5 O)": [2.53, 2.53]}}, "dipole_of_the_free_adsorbate_debye": 0.0, "shift_of_the_vacuum_level_on_adsorption_eV": -1.11, "structure": {"about": "In Å, from the slab's nearest atom, with z along the outward normal.", "cell_ang": [[11.709, 0.0, 0.0], [4.018, 10.997, 0.0], [0.0, 0.0, 34.0]], "adsorbate": ["Ga 1.31 0.93 3.96", "C 2.62 1.84 2.79", "H 3.44 2.40 3.25", "H 1.98 2.54 2.24", "H 3.06 0.99 2.24", "C 0.02 0.02 2.77", "H -0.41 0.87 2.22", "H -0.79 -0.56 3.21", "H 0.68 -0.68 2.22", "C 1.27 0.90 5.90", "H 1.47 -0.11 6.24", "H 2.01 1.57 6.33", "H 0.28 1.19 6.25"], "nearest_atoms_of_the_slab": ["Sn 0.00 0.00 0.00", "Sn 2.65 1.85 0.00", "O -1.86 2.70 1.51", "O 1.90 -2.68 1.51", "O 0.75 4.53 1.51", "O 4.51 -0.85 1.51", "O 2.04 -0.10 0.15", "O 0.60 1.95 0.15", "O 3.25 3.81 0.18", "O -2.05 0.10 0.18", "O 4.69 1.75 0.18", "O -0.61 -1.96 0.18", "Sn -0.59 3.66 0.32", "Sn 3.24 -1.81 0.32", "Sn -3.22 1.83 0.34", "Sn 2.03 5.50 0.34", "Sn 0.62 -3.65 0.34", "Sn 5.87 0.02 0.34"]}}, "orbital_levels_from_the_vacuum_eV": {"about": "A thin slab's edges differ from a thick crystal's, and may be those of either face. An empty level within 1.2 eV of the vacuum is left out.", "r²SCAN+rVV10": {"clean_slab_over_the_whole_zone": {"highest_filled": -7.83, "lowest_empty": -6.4}, "free_adsorbate": {"highest_filled": -6.41}, "with_the_adsorbate_on_the_mesh": {"highest_filled": -6.75, "lowest_empty": -5.25, "shares_of_those_on_the_adsorbate": [0.0, 0.01]}}, "HSE06": {"clean_slab_over_the_whole_zone": {"highest_filled": -8.64, "lowest_empty": -6.22}, "free_adsorbate": {"highest_filled": -7.02}, "with_the_adsorbate_on_the_mesh": {"highest_filled": -7.6, "lowest_empty": -5.11, "shares_of_those_on_the_adsorbate": [0.0, 0.01]}}}, "notes_on_the_results": {"doubts": ["In the product from another start the highest filled level lies on the slab, and in HSE06 is 1.8 eV above that of the clean one, when both are counted from the vacuum on the slab's far side. That is close to the clean one's gap on the relaxations' mesh (2.4 eV), given that a transfer of charge also shifts the bands. So electrons have probably gone into the slab's conduction band. That energy may then depend more than usual on the coverage and the functional, and a self-trapped state, which could be lower, wasn't searched for."]}, "runs_below": "They are those on the slab with its adsorbate, and any that ran out of memory. The references' had like inputs, and are left out with their warnings. The first steps were stopped after six on purpose, which the DFT code can call a failure.", "run_times": ["relaxations with a learned potential, and not DFT (157 atoms): 45 s on one shared H100.", "search for poses with the learned potential PET-MAD-S 1.6.0 and D3 (157 atoms): 1,818 s on 16 vCPUs (AMD EPYC).", "r²SCAN+rVV10 first steps from several poses in the DFT code, 6 runs (157 atoms): 300 to 884 s each on 8 vCPUs (AMD EPYC, Intel Xeon).", "r²SCAN+rVV10 relaxation, 13 runs (157 atoms): 217 to 983 s each on 8 vCPUs (AMD EPYC).", "run in the DFT code that needed more memory, 2 runs: 342 to 363 s each on 8 vCPUs (AMD EPYC).", "r²SCAN+rVV10 single point, 3 runs (157 atoms): 105 to 273 s each on 16 vCPUs (AMD EPYC).", "rev-vdW-DF2 and RPBE single points, 2 runs (157 atoms): 105 to 107 s each on 8 vCPUs (AMD EPYC).", "HSE06 single point, 2 runs (157 atoms): 16 to 17 s each on one H200.", "ωB97M-V single point, 2 runs (157 atoms): 27 to 34 s each on one H200.", "rev-vdW-DF2 single point (157 atoms): 412 s on 16 vCPUs (Intel Xeon).", "RPBE single point (157 atoms): 324 s on 16 vCPUs (Intel Xeon)."]}